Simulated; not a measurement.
{"subject": "A step of wet etching: the Si–Si bond of SiF₂–Si on an edge of a ten-atom cage cut from silicon and capped with H, as on a (100) face, attacked in water by H₂O₂ with HCl, as an oxidant, with 3 further water molecules", "context": "The cluster is a free molecule that stands for one site of silicon, with no lattice to hold it. The etchant is met in the SC-2 clean. Clusters and etchants are crossed systematically, so this needn't be a workable etch, and one step's rate isn't a film's etch rate.", "cluster_smiles": "F[Si:1]1(F)[SiH]2[SiH2][SiH]3[SiH2][SiH]([SiH2]2)[SiH2][SiH:2]1[SiH2]3", "etchant_smiles": "[OH:3][OH:4].Cl", "numbered_atoms": "1 is the centre, 2 leaves it, and 3 or an atom like it attacks, and parts from 4. Protons on N, O, S and halogens are free to move, so the names are of the starting forms.", "total_charge": 0, "method": {"search": "A learned potential (OrbMol-v2), with a correction for the solvent that we fitted to DFT, searched at random for the complexes, intermediates and saddles, with protons passing directly or by way of the other molecules. It kept only paths on which the named etchant breaks the named bond, though a water may bind the centre too, and which leave the cluster's other bonds whole. So an attack by another of the molecules, on another bond or on a capping group may be faster. Most of that search ran on a quicker network that we taught to copy the potential, which then refined the lowest. All structures are closed shells, so no path by way of radicals, or of the solid's own electrons and holes, was searched.", "structures_and_vibrations": "B3LYP-D4 in PySCF, in a C-PCM continuum of water with SMD's radii (but at least 2 Å for metals), then converged the lowest candidates, followed each saddle downhill to both its ends by relaxations in short steps, and gave the vibrations, by differences of its forces. Its basis is def2-SVP on H to F, and def2-TZVP on heavier atoms without the main groups' f functions, with diffuse functions on N, chalcogens and halogens. Every structure, vibration and energy here is from DFT or beyond. ", "energies": "Final energies are single points by PySCF, in the def2-TZVPD basis with density fitting, in SMD's continuum of water at 25 °C, with SMD18's radii for Br and I and at least 2 Å for each metal. Elements past Kr have def2's scalar-relativistic core potentials, and there is no other relativity, no spin–orbit coupling and no counterpoise correction. The second continuum is C-PCM, with 1.2 times the van der Waals radii (1.32 Å for H, and at least 2.4 Å for metals) and no surface tensions. The values in a vacuum are on the same structures. There most ions with two or more negative charges don't bind their last electrons, which only the basis holds in. CCSD(T) is a composite estimate of its basis limit in a vacuum, with ωB97M-V's solvation energy added: Hartree–Fock in quadruple zeta, MP2's correlation extrapolated from triple and quadruple zeta (both by PySCF), and Psi4's DLPNO-CCSD(T) less its local MP2 in triple zeta, with its normal cut-offs, but for a tight one on pairs and looser ones on triples. The bases are jun-cc-pV(n+d)Z for H, B to F and Al to Cl, cc-pwCVnZ for the d block, and aug-cc-pwCVnZ less its highest diffuse shell for the heavier p block, with core potentials from Cu on. The d block's outer cores and the heavier p block's d shells are correlated, and other cores are frozen. On 14 small reactions of ours, the local approximation was 0.014 eV (0.6% of their mean size) from canonical CCSD(T) on average, and at most 0.04 eV (3%), and bound every complex a little too weakly.", "charges_and_bond_orders": "Charges, Wiberg's bond orders (both in intrinsic atomic orbitals) and frontier levels are ωB97M-V's in SMD. Atoms are numbered by their lines in that point's own structure, and angles are in degrees.", "free_energies": "A free energy adds to each method's energy the zero-point and thermal terms of a rigid rotor and harmonic oscillator, with Grimme's free-rotor entropy for soft modes, at 1 mol/L. Each state is the lowest arrangement that was found for it, with no symmetry number or entropy of conformers, so values are for one bond. Changes of conformer and of hydrogen bonds, the moves of protons away from an intermediate's centre or within the reactants' and products' complexes, and a metal's uptake of water are all taken to be fast.", "barriers_and_rates": "The barrier is the largest rise in free energy along the path, from the separate reactants, their complex, or any intermediate that is reached before that rise's top. B3LYP-D4, with estimated thermal terms, judges which minima off the path are so reached. But where such a minimum seemed deep enough to raise the barrier, and its way in lay within about 30 kJ/mol of that top, ωB97M-V at 25 °C settles it for all methods. Every method's barrier is along the path that is lowest by ωB97M-V, which needn't be its own lowest. Rates are Eyring's, with no tunnelling or recrossing. The continuum is that of pure water at 25 °C at every temperature, which is a rough stand-in for a hot or concentrated bath, and its own entropy is counted in the energy. Bringing molecules together costs a gas's entropy here, so a barrier from the separate reactants probably grows too fast with temperature, by roughly 15 kJ/mol in 100 K, and these rates give no reliable activation energy."}, "known_errors": "These calculations missed their check against measurements, in every method. On 31 measured rates of molecules in water, ωB97M-V's barriers are 13 kJ/mol (17%) off on average, which is over a hundredfold in rate. It orders 49 of 53 clearly different pairs of molecules' rates rightly, but its differences are about as far off as the measured ones are large. Against 19 etch rates of Si, Ge and their compounds, each taken as one site's barrier, it's 27 kJ/mol (30%) off, and orders only 16 of 21 clear pairs rightly, so it doesn't predict selectivities. Its 22 activation energies are 30 kJ/mol (51%) too low on average. No molecule tested an oxidation, fluoride's attack on Si, or any bond of Si or Ge but Si–O, and nothing tested HfO₂, ZrO₂, a low-k film or any III–V compound but AlN. For Si–Si and Si–H bonds, ωB97M-V's barriers are 4 kJ/mol (5%) off on average against five etch rates of silicon, in baths with no oxidant. In our oxidations by peroxides, ωB97M-V is on average 14 kJ/mol (about 12% of the barrier) above CCSD(T) at 100 highest saddles whose O–O is over 1.7 Å, by up to 49, but on average level with it at 292 shorter ones. So a barrier with a long O–O is probably too high, and its choice between two mechanisms with unlike O–O lengths is unreliable. The products' complex is the lowest oxidised form that was found, which may lie further steps beyond the last saddle. In our own tests, three new searches in place of the one, with an earlier and less thorough way of following them up, moved 102 barriers by 4 kJ/mol (6%) on average, 13 of them by over 10, and by at most 26. Converging and vibrating the structures again in a triple-zeta basis on every atom moved 21 smaller cases' barriers by 1.2 kJ/mol (1.4%) on average, and by at most 4. The forces leave out the grid's response. Adding it, on a finer grid, moved 34 structures' free energies by 0.3 kJ/mol on average (0.4% of a typical barrier), and by at most 3.", "separate_reactants": {"about": "The zero of every level is the cluster alone at 1 mol/L, and the etchant together with its waters at 1 mol/L, each in the continuum. That leaves out the coming together of Cl⁻, H₃O⁺ and H₂O₂ from a dilute bath, whose free energy is +42 kJ/mol by ωB97M-V at 1 mol/L, from three waters round each.", "cluster": {"centre": "Si2", "centre's_charge": 1.21, "centre's_neighbours": [{"atoms": "Si2–Si11", "group": "SiH(Si)(Si), which leaves", "length_ang": 2.346, "bond_order": 0.93, "charge": -0.04}, {"atoms": "Si2–F1", "group": "F", "length_ang": 1.63, "bond_order": 0.63, "charge": -0.58, "hydrogen_bonds_accepted": 0, "angle_from_the_leaving_atom": 110}, {"atoms": "Si2–F3", "group": "F", "length_ang": 1.63, "bond_order": 0.63, "charge": -0.58, "hydrogen_bonds_accepted": 0, "angle_from_the_leaving_atom": 110}, {"atoms": "Si2–Si4", "group": "SiH(Si)(Si)", "length_ang": 2.348, "bond_order": 0.93, "charge": -0.04, "angle_from_the_leaving_atom": 115}], "highest_filled_eV": -9.272, "lowest_empty_eV": 0.209}, "etchant_with_its_waters": {"molecules": "H₂O₂ + Cl⁻ + H₃O⁺ + 2 H₂O", "highest_filled_eV": -9.955}}, "mechanism": "oxidation in several steps", "lowest_path_found": [{"point": "the reactants' complex", "molecules": "Si₁₀H₁₄F₂ + H₂O₂ + Cl⁻ + H₃O⁺ + 2 H₂O", "free_energy_at_25_C_kJ_per_mol": {"ωB97M-V": 28.8, "PBE0-D3(BJ)": 28.8, "r²SCAN-D4": 29.0, "LC-ωPBE-D3(BJ)": 30.2, "ωB97M-V in C-PCM": 31.9}, "energy_without_thermal_terms_by_ωB97M-V_kJ_per_mol": -20.7, "centre": "Si2", "centre's_charge": 1.18, "centre's_neighbours": [{"atoms": "Si2–Si11", "group": "SiH(Si)(Si), which leaves", "length_ang": 2.346, "bond_order": 0.94, "charge": -0.03}, {"atoms": "Si2–F1", "group": "F", "length_ang": 1.636, "bond_order": 0.62, "charge": -0.56, "hydrogen_bonds_accepted": 1, "angle_from_the_leaving_atom": 112}, {"atoms": "Si2–F3", "group": "F", "length_ang": 1.638, "bond_order": 0.61, "charge": -0.56, "hydrogen_bonds_accepted": 1, "angle_from_the_leaving_atom": 107}, {"atoms": "Si2–Si4", "group": "SiH(Si)(Si)", "length_ang": 2.346, "bond_order": 0.94, "charge": -0.03, "angle_from_the_leaving_atom": 116}], "imaginary_modes_counted_as_real_per_cm": ["4i"]}, {"point": "saddle 1", "what": "Between the two ends of its descents, Si2–O13 forms and H33 moves from O13 to O17.", "unstable_mode_per_cm": "490i", "that_mode_mostly_changes": ["O13–H33", "O17–H33"], "free_energy_at_25_C_kJ_per_mol": {"ωB97M-V": 52.3, "PBE0-D3(BJ)": 58.5, "r²SCAN-D4": 47.1, "LC-ωPBE-D3(BJ)": 55.8, "ωB97M-V in C-PCM": 65.9}, "energy_without_thermal_terms_by_ωB97M-V_kJ_per_mol": -8.5, "note": "By ωB97M-V, with the thermal terms, it lies under a neighbouring minimum, and so is no barrier from that side.", "centre": "Si2", "centre's_charge": 1.19, "centre's_neighbours": [{"atoms": "Si2–Si11", "group": "SiH(Si)(Si), which leaves", "length_ang": 2.363, "bond_order": 0.9, "charge": -0.03}, {"atoms": "Si2–F1", "group": "F", "length_ang": 1.704, "bond_order": 0.5, "charge": -0.63, "hydrogen_bonds_accepted": 0, "angle_from_the_leaving_atom": 94}, {"atoms": "Si2–F3", "group": "F", "length_ang": 1.66, "bond_order": 0.59, "charge": -0.57, "hydrogen_bonds_accepted": 1, "angle_from_the_leaving_atom": 123}, {"atoms": "Si2–Si4", "group": "SiH(Si)(Si)", "length_ang": 2.349, "bond_order": 0.92, "charge": -0.01, "angle_from_the_leaving_atom": 115}, {"atoms": "Si2–O13", "group": "O(O)", "length_ang": 2.002, "bond_order": 0.36, "charge": -0.43, "hydrogen_bonds_accepted": 1, "angle_from_the_leaving_atom": 85}], "other_changing_bonds": [{"atoms": "O13–H33", "length_ang": 1.222, "bond_order": 0.41}, {"atoms": "O17–H33", "length_ang": 1.202, "bond_order": 0.43}]}, {"point": "intermediate 1", "what": "an adduct", "molecules": "Si₁₀H₁₅O₂F₂⁻ + Cl⁻ + 2 H₃O⁺ + H₂O", "free_energy_at_25_C_kJ_per_mol": {"ωB97M-V": 59.9, "PBE0-D3(BJ)": 66.6, "r²SCAN-D4": 54.5, "LC-ωPBE-D3(BJ)": 65.6, "ωB97M-V in C-PCM": 79.1}, "energy_without_thermal_terms_by_ωB97M-V_kJ_per_mol": -10.8, "centre": "Si2", "centre's_charge": 1.21, "centre's_neighbours": [{"atoms": "Si2–Si11", "group": "SiH(Si)(Si), which leaves", "length_ang": 2.37, "bond_order": 0.88, "charge": -0.04}, {"atoms": "Si2–F1", "group": "F", "length_ang": 1.722, "bond_order": 0.48, "charge": -0.64, "hydrogen_bonds_accepted": 0, "angle_from_the_leaving_atom": 92}, {"atoms": "Si2–F3", "group": "F", "length_ang": 1.672, "bond_order": 0.57, "charge": -0.57, "hydrogen_bonds_accepted": 1, "angle_from_the_leaving_atom": 125}, {"atoms": "Si2–Si4", "group": "SiH(Si)(Si)", "length_ang": 2.353, "bond_order": 0.9, "charge": -0.02, "angle_from_the_leaving_atom": 115}, {"atoms": "Si2–O13", "group": "O(O)", "length_ang": 1.884, "bond_order": 0.45, "charge": -0.49, "hydrogen_bonds_accepted": 1, "angle_from_the_leaving_atom": 85}]}, {"point": "saddle 2", "what": "Between the two ends of its descents, Si2–O14 forms, Si11–O13 forms, Si2–Si11 breaks, O13–O14 breaks and H34 moves from O16 to O14.", "unstable_mode_per_cm": "388i", "that_mode_mostly_changes": ["O16–H34", "O13–O14", "O14–H34", "Si11–O13"], "free_energy_at_25_C_kJ_per_mol": {"ωB97M-V": 72.7, "PBE0-D3(BJ)": 71.3, "r²SCAN-D4": 44.1, "LC-ωPBE-D3(BJ)": 85.9, "ωB97M-V in C-PCM": 89.0}, "energy_without_thermal_terms_by_ωB97M-V_kJ_per_mol": 12.3, "centre": "Si2", "centre's_charge": 1.28, "centre's_neighbours": [{"atoms": "Si2–Si11", "group": "SiH(Si)(Si), which leaves", "length_ang": 2.425, "bond_order": 0.76, "charge": -0.02}, {"atoms": "Si2–F1", "group": "F", "length_ang": 1.704, "bond_order": 0.49, "charge": -0.63, "hydrogen_bonds_accepted": 0, "angle_from_the_leaving_atom": 90}, {"atoms": "Si2–F3", "group": "F", "length_ang": 1.659, "bond_order": 0.58, "charge": -0.6, "hydrogen_bonds_accepted": 0, "angle_from_the_leaving_atom": 134}, {"atoms": "Si2–Si4", "group": "SiH(Si)(Si)", "length_ang": 2.347, "bond_order": 0.9, "charge": -0.04, "angle_from_the_leaving_atom": 112}, {"atoms": "Si2–O13", "group": "O(O)", "length_ang": 1.803, "bond_order": 0.52, "charge": -0.5, "hydrogen_bonds_accepted": 1, "angle_from_the_leaving_atom": 76}, {"atoms": "Si2–O14", "group": "OH₂(O)", "length_ang": 2.858, "bond_order": 0.04, "charge": -0.34, "hydrogen_bonds_accepted": 0, "angle_from_the_leaving_atom": 105}], "other_changing_bonds": [{"atoms": "Si11–O13", "length_ang": 2.635, "bond_order": 0.11}, {"atoms": "O13–O14", "length_ang": 1.571, "bond_order": 0.83}, {"atoms": "O14–H34", "length_ang": 1.106, "bond_order": 0.52}, {"atoms": "O16–H34", "length_ang": 1.344, "bond_order": 0.31}]}, {"point": "the products' complex", "molecules": "Si₁₀H₁₄OF₂ + H₃O⁺ + Cl⁻ + 3 H₂O", "free_energy_at_25_C_kJ_per_mol": {"ωB97M-V": -501.2, "PBE0-D3(BJ)": -474.4, "r²SCAN-D4": -490.2, "LC-ωPBE-D3(BJ)": -493.3, "ωB97M-V in C-PCM": -501.1}, "energy_without_thermal_terms_by_ωB97M-V_kJ_per_mol": -557.6, "centre": "Si2", "centre's_charge": 1.65, "centre's_neighbours": [{"atoms": "Si2–Si11", "group": "SiH(O)(Si)(Si), which leaves", "length_ang": 3.193, "bond_order": 0, "charge": 0.69}, {"atoms": "Si2–F1", "group": "F", "length_ang": 1.609, "bond_order": 0.64, "charge": -0.57, "hydrogen_bonds_accepted": 0}, {"atoms": "Si2–F3", "group": "F", "length_ang": 1.618, "bond_order": 0.62, "charge": -0.58, "hydrogen_bonds_accepted": 0}, {"atoms": "Si2–Si4", "group": "SiH(Si)(Si)", "length_ang": 2.325, "bond_order": 0.91, "charge": -0.06}, {"atoms": "Si2–O14", "group": "O(Si)", "length_ang": 1.606, "bond_order": 0.78, "charge": -1.0, "hydrogen_bonds_accepted": 0}]}], "barrier": {"at_25_C_kJ_per_mol": {"ωB97M-V": 72.7, "PBE0-D3(BJ)": 71.3, "r²SCAN-D4": 54.5, "LC-ωPBE-D3(BJ)": 85.9, "ωB97M-V in C-PCM": 89.0}, "range_over_the_methods_kJ_per_mol": 34.5, "that_range_as_percent_of_ωB97M-V's_barrier": 47, "by_ωB97M-V_it_runs": "from the separate reactants to saddle 2", "its_parts_by_ωB97M-V_kJ_per_mol": {"energy_in_a_vacuum": 57.4, "the_continuum": -45.1, "zero_point_energy": 0.1, "thermal_enthalpy": -1.4, "minus_T_times_entropy": 61.7}, "the_same_rise_by_the_structures'_B3LYP-D4_kJ_per_mol": 70.1}, "rates": [{"celsius": 25, "barrier_by_ωB97M-V_kJ_per_mol": 72.7, "log10_of_the_rate_per_second_with_1_mol_per_L_of_etchant_with_its_parts_together": {"ωB97M-V": 0.1, "PBE0-D3(BJ)": 0.3, "r²SCAN-D4": 3.3, "LC-ωPBE-D3(BJ)": -2.3, "ωB97M-V in C-PCM": -2.8}}, {"celsius": 80, "barrier_by_ωB97M-V_kJ_per_mol": 84.4, "log10_of_the_rate_per_second_with_1_mol_per_L_of_etchant_with_its_parts_together": {"ωB97M-V": 0.4, "PBE0-D3(BJ)": 0.6, "r²SCAN-D4": 3.1, "LC-ωPBE-D3(BJ)": -1.6, "ωB97M-V in C-PCM": -2.0}}], "another_path": {"mechanism": "oxidation in one step", "points": ["the reactants' complex", {"point": "saddle 3", "what": "Between the two ends of its descents, Si2–O13 forms, Si2–O14 forms, Si11–O13 forms, Si2–Si11 breaks, O13–O14 breaks, H34 moves from O16 to O14 and H38 moves from O13 to O17.", "unstable_mode_per_cm": "423i", "that_mode_mostly_changes": ["O13–O14", "Si11–O13"], "free_energy_at_25_C_kJ_per_mol": {"ωB97M-V": 80.2, "PBE0-D3(BJ)": 76.6, "r²SCAN-D4": 46.7, "LC-ωPBE-D3(BJ)": 93.5, "ωB97M-V in C-PCM": 98.3}, "energy_without_thermal_terms_by_ωB97M-V_kJ_per_mol": 24.8, "centre": "Si2", "centre's_charge": 1.28, "centre's_neighbours": [{"atoms": "Si2–Si11", "group": "SiH(Si)(Si), which leaves", "length_ang": 2.436, "bond_order": 0.74, "charge": -0.02}, {"atoms": "Si2–F1", "group": "F", "length_ang": 1.658, "bond_order": 0.59, "charge": -0.6, "hydrogen_bonds_accepted": 0, "angle_from_the_leaving_atom": 135}, {"atoms": "Si2–F3", "group": "F", "length_ang": 1.701, "bond_order": 0.5, "charge": -0.63, "hydrogen_bonds_accepted": 0, "angle_from_the_leaving_atom": 90}, {"atoms": "Si2–Si4", "group": "SiH(Si)(Si)", "length_ang": 2.347, "bond_order": 0.9, "charge": -0.04, "angle_from_the_leaving_atom": 111}, {"atoms": "Si2–O13", "group": "O(O)", "length_ang": 1.794, "bond_order": 0.53, "charge": -0.5, "hydrogen_bonds_accepted": 1, "angle_from_the_leaving_atom": 75}, {"atoms": "Si2–O14", "group": "OH₂(O)", "length_ang": 2.858, "bond_order": 0.04, "charge": -0.35, "hydrogen_bonds_accepted": 0, "angle_from_the_leaving_atom": 105}], "other_changing_bonds": [{"atoms": "Si11–O13", "length_ang": 2.634, "bond_order": 0.12}, {"atoms": "O13–O14", "length_ang": 1.593, "bond_order": 0.81}, {"atoms": "O14–H34", "length_ang": 1.063, "bond_order": 0.58}, {"atoms": "O16–H34", "length_ang": 1.432, "bond_order": 0.25}]}, "the products' complex"], "barrier_at_25_C_kJ_per_mol": {"ωB97M-V": 80.2, "PBE0-D3(BJ)": 76.6, "r²SCAN-D4": 46.7, "LC-ωPBE-D3(BJ)": 93.5, "ωB97M-V in C-PCM": 98.3}}, "net_reaction": {"about": "That bond's reaction with the neutral reagent, between separate molecules in the continuum with no explicit water, each at 1 mol/L but for water, which is pure. The path's own products may differ from these, as by taking up water. Against eight measured equilibria, ωB97M-V's net reactions are 28 kJ/mol (109%) too favourable for the four in which HF replaces a borate's OH, and 6 (47%) off on average for the rest.", "smiles": "F[Si]1(F)[SiH]2[SiH2][SiH]3[SiH2][SiH]([SiH2]2)[SiH2][SiH]1[SiH2]3 + OO >> F[Si]1(F)O[SiH]2[SiH2][SiH]3[SiH2][SiH]([SiH2]2)[SiH2][SiH]1[SiH2]3 + O", "free_energy_at_25_C_kJ_per_mol": {"ωB97M-V": -519.0, "PBE0-D3(BJ)": -493.5, "r²SCAN-D4": -509.1, "LC-ωPBE-D3(BJ)": -508.3, "CCSD(T)": -526.3, "ωB97M-V in C-PCM": -521.2}, "energy_without_thermal_terms_by_ωB97M-V_kJ_per_mol": -535.6}, "starts_in_the_search": 9305, "series": ["A bond on an edge of a ten-atom cage cut from silicon and capped with H, as on a (100) face, in which what changes is the centre's groups", "Si–Si bonds of a centre with F in cages cut from silicon, in which what changes is the site", "SiF₂–Si on an edge of a ten-atom cage cut from silicon and capped with H, as on a (100) face with each etchant"], "structures_ang": {"the separate cluster": ["F -0.947 2.317 -2.902", "Si 0.099 1.956 -1.706", "F 1.223 3.128 -1.841", "Si 1.082 -0.136 -2.120", "Si -0.638 -1.732 -2.007", "Si -1.687 -1.630 0.091", "Si -0.101 -2.027 1.776", "Si 1.587 -0.398 1.684", "Si 2.649 -0.502 -0.408", "Si 0.638 1.725 2.015", "Si -0.984 2.141 0.367", "Si -2.651 0.487 0.412", "H 1.729 -0.119 -3.462", "H -0.054 -3.086 -2.210", "H -1.624 -1.478 -3.092", "H -2.758 -2.667 0.150", "H 0.496 -3.379 1.594", "H -0.765 -1.987 3.108", "H 2.594 -0.653 2.754", "H 3.726 0.521 -0.493", "H 3.261 -1.846 -0.592", "H 1.689 2.777 1.952", "H -0.007 1.783 3.355", "H -1.562 3.508 0.496", "H -3.341 0.531 1.730", "H -3.653 0.766 -0.652"], "the reactants' complex": ["F 1.211 -0.024 2.495", "Si 0.310 -0.171 1.137", "F 1.173 -1.282 0.297", "Si 0.276 1.857 -0.042", "Si -0.683 1.347 -2.125", "Si -2.809 0.401 -1.799", "Si -4.167 1.944 -0.664", "Si -3.240 2.437 1.436", "Si -1.095 3.346 1.152", "Si -3.095 0.479 2.722", "Si -1.791 -1.112 1.591", "Si -2.695 -1.573 -0.531", "O 0.870 -2.573 -2.244", "O 2.195 -2.257 -2.702", "Cl 4.038 -4.028 -1.038", "O 4.642 -1.308 0.012", "O 3.954 -1.009 2.473", "O 3.238 0.052 -1.607", "H 1.662 2.382 -0.167", "H -0.823 2.604 -2.910", "H 0.202 0.417 -2.872", "H -3.408 0.086 -3.128", "H -5.532 1.376 -0.487", "H -4.283 3.196 -1.462", "H -4.097 3.426 2.151", "H -0.477 3.635 2.476", "H -1.181 4.619 0.387", "H -4.452 -0.091 2.942", "H -2.485 0.773 4.047", "H -1.598 -2.355 2.388", "H -4.065 -2.130 -0.361", "H -1.852 -2.591 -1.213", "H 3.038 -0.701 2.588", "H 4.088 -0.694 -0.617", "H 2.775 -2.910 -2.211", "H 3.999 -1.853 2.951", "H 4.457 -2.262 -0.287", "H 0.814 -2.093 -1.394", "H 4.326 -1.198 0.981", "H 3.771 0.518 -2.270", "H 2.788 -0.680 -2.092"], "saddle 1": ["F -2.406 0.048 -1.672", "Si -1.346 0.258 -0.354", "F -2.639 0.525 0.652", "Si -0.175 2.064 -1.295", "Si 2.065 2.037 -0.595", "Si 3.043 -0.048 -1.054", "Si 2.944 -0.426 -3.369", "Si 0.702 -0.456 -4.065", "Si -0.217 1.660 -3.608", "Si -0.369 -2.224 -2.943", "Si -0.319 -1.853 -0.625", "Si 1.931 -1.803 0.042", "O -0.250 0.388 1.317", "O -0.416 1.663 1.981", "Cl 0.023 -0.156 5.778", "O -1.903 1.350 4.126", "O -0.636 -1.308 3.004", "O -3.278 -0.578 3.104", "H -0.807 3.381 -0.992", "H 2.834 3.089 -1.318", "H 2.175 2.336 0.862", "H 4.470 -0.023 -0.617", "H 3.598 -1.725 -3.697", "H 3.686 0.649 -4.087", "H 0.649 -0.710 -5.535", "H -1.605 1.751 -4.137", "H 0.604 2.672 -4.333", "H 0.364 -3.479 -3.276", "H -1.769 -2.384 -3.424", "H -1.063 -2.930 0.092", "H 2.591 -3.082 -0.347", "H 2.065 -1.662 1.517", "H -0.424 -0.452 2.188", "H -2.561 0.632 3.816", "H 0.503 1.912 2.196", "H -0.308 -1.001 3.896", "H -1.338 1.543 3.309", "H -1.620 -1.326 3.090", "H -1.268 0.888 4.785", "H -4.133 -0.912 3.418", "H -3.397 -0.310 2.173"], "intermediate 1": ["F -2.385 0.050 -1.632", "Si -1.323 0.288 -0.297", "F -2.663 0.585 0.659", "Si -0.178 2.080 -1.303", "Si 2.066 2.054 -0.613", "Si 3.045 -0.034 -1.056", "Si 2.942 -0.422 -3.370", "Si 0.699 -0.454 -4.063", "Si -0.225 1.661 -3.612", "Si -0.371 -2.214 -2.929", "Si -0.312 -1.832 -0.614", "Si 1.939 -1.789 0.048", "O -0.292 0.367 1.277", "O -0.425 1.654 1.952", "Cl 0.024 -0.217 5.741", "O -1.865 1.379 4.091", "O -0.710 -1.366 3.068", "O -3.241 -0.578 3.073", "H -0.788 3.413 -1.022", "H 2.846 3.101 -1.333", "H 2.177 2.356 0.844", "H 4.475 -0.003 -0.626", "H 3.597 -1.721 -3.696", "H 3.684 0.650 -4.093", "H 0.647 -0.715 -5.533", "H -1.616 1.738 -4.140", "H 0.584 2.671 -4.354", "H 0.357 -3.472 -3.264", "H -1.771 -2.373 -3.408", "H -1.044 -2.919 0.101", "H 2.614 -3.064 -0.330", "H 2.073 -1.638 1.522", "H -0.468 -0.646 2.344", "H -2.540 0.678 3.803", "H 0.502 1.881 2.155", "H -0.368 -1.041 3.966", "H -1.295 1.541 3.258", "H -1.710 -1.313 3.125", "H -1.245 0.914 4.753", "H -4.085 -0.960 3.362", "H -3.350 -0.291 2.144"], "saddle 2": ["F 0.847 -1.169 -2.945", "Si 0.723 -0.012 -1.699", "F 1.740 0.997 -2.537", "Si -1.548 0.524 -1.949", "Si -2.610 -1.402 -2.766", "Si -2.276 -3.182 -1.270", "Si -3.245 -2.604 0.790", "Si -2.183 -0.697 1.657", "Si -2.499 1.057 0.128", "Si 0.074 -1.235 2.021", "Si 1.078 -1.739 -0.034", "Si 0.000 -3.637 -0.904", "O 1.076 0.892 -0.180", "O 0.882 2.449 -0.256", "Cl 3.098 2.177 3.567", "O 0.515 2.992 2.104", "O 3.495 1.126 0.880", "O 3.398 3.213 -0.696", "H -1.750 1.652 -2.907", "H -2.084 -1.758 -4.113", "H -4.078 -1.181 -2.905", "H -2.941 -4.410 -1.799", "H -3.113 -3.739 1.747", "H -4.700 -2.337 0.605", "H -2.822 -0.330 2.957", "H -3.968 1.258 -0.033", "H -1.940 2.325 0.669", "H 0.777 -0.124 2.715", "H 0.107 -2.420 2.927", "H 2.532 -2.026 0.147", "H 0.090 -4.750 0.086", "H 0.656 -4.100 -2.157", "H 3.385 1.472 1.852", "H 0.716 2.698 0.809", "H 1.792 2.799 -0.511", "H 1.314 2.726 2.636", "H -0.221 2.454 2.443", "H 3.696 1.931 0.307", "H 2.579 0.856 0.559", "H 3.767 3.167 -1.594", "H 3.642 4.087 -0.350"], "the products' complex": ["F -2.547 -0.879 -1.755", "Si -1.095 -0.254 -2.060", "F -1.033 -0.290 -3.676", "Si -0.822 1.941 -1.343", "Si -0.414 2.159 0.957", "Si 1.578 1.112 1.635", "Si 3.322 2.141 0.441", "Si 3.039 1.758 -1.860", "Si 1.026 2.755 -2.551", "Si 3.120 -0.553 -2.289", "Si 1.535 -1.724 -1.004", "Si 1.790 -1.198 1.268", "O -1.717 -0.947 1.260", "O 0.008 -1.286 -1.515", "Cl -4.983 -3.251 0.349", "O -4.149 -0.318 0.839", "O -1.230 -0.671 3.793", "O -1.903 -3.387 0.560", "H -2.052 2.680 -1.740", "H -1.593 1.756 1.761", "H -0.201 3.620 1.169", "H 1.755 1.384 3.091", "H 4.632 1.588 0.882", "H 3.325 3.607 0.701", "H 4.148 2.412 -2.615", "H 0.802 2.535 -4.005", "H 1.122 4.221 -2.309", "H 4.474 -1.052 -1.921", "H 2.896 -0.818 -3.738", "H 1.649 -3.189 -1.228", "H 0.875 -1.996 2.124", "H 3.191 -1.561 1.628", "H -2.683 -0.620 1.100", "H -2.888 -3.444 0.435", "H -1.077 0.265 4.001", "H -4.514 -1.222 0.643", "H -4.224 0.172 0.004", "H -0.405 -1.118 4.044", "H -1.516 -0.860 2.253", "H -1.523 -3.521 -0.323", "H -1.716 -1.945 0.995"], "saddle 3": ["F 1.854 0.749 -2.622", "Si 0.765 -0.127 -1.731", "F 0.795 -1.357 -2.905", "Si -1.450 0.594 -2.018", "Si -2.679 -1.260 -2.766", "Si -2.529 -2.992 -1.186", "Si -3.450 -2.239 0.840", "Si -2.230 -0.393 1.630", "Si -2.384 1.302 0.013", "Si -0.031 -1.109 2.042", "Si 0.933 -1.806 0.026", "Si -0.307 -3.634 -0.780", "O 1.212 0.797 -0.259", "O 1.113 2.381 -0.405", "Cl 3.336 2.283 3.337", "O 0.686 3.065 1.956", "O 3.560 0.785 0.897", "O 3.454 3.150 -1.039", "H -1.537 1.691 -3.028", "H -2.177 -1.728 -4.087", "H -4.118 -0.905 -2.933", "H -3.299 -4.178 -1.666", "H -3.420 -3.338 1.846", "H -4.875 -1.854 0.633", "H -2.843 0.088 2.904", "H -3.831 1.601 -0.189", "H -1.741 2.552 0.499", "H 0.768 -0.032 2.683", "H -0.108 -2.245 3.006", "H 2.353 -2.218 0.241", "H -0.319 -4.702 0.261", "H 0.317 -4.206 -2.003", "H 3.476 1.305 1.809", "H 0.923 2.670 0.601", "H 2.072 2.693 -0.656", "H 1.493 2.827 2.483", "H -0.035 2.534 2.332", "H 2.644 0.722 0.453", "H 3.888 -0.116 1.080", "H 4.092 2.596 -0.558", "H 3.628 4.057 -0.738"]}, "run_times": ["search by a learned potential (OrbMol-v2) plus a model of solvation (41 atoms): 1,052 s on 32 vCPUs (AMD EPYC).", "convergence of saddles, with the descents to their ends, by B3LYP-D4 in C-PCM water, in PySCF, 3 runs (41 atoms): 3,776 to 9,994 s each on 32 vCPUs (AMD EPYC, Intel Xeon).", "relaxation of the lowest candidates by B3LYP-D4 in C-PCM water, in PySCF, 3 runs (41 atoms): 1,556 to 2,326 s each on 32 vCPUs (AMD EPYC, Intel Xeon).", "vibrations by B3LYP-D4 in C-PCM water, in PySCF, 20 runs (26 to 41 atoms): 917 to 2,809 s each on 32 vCPUs (AMD EPYC, Intel Xeon).", "def2-TZVPD single points in PySCF, in four functionals in SMD water, and in ωB97M-V also in C-PCM and a vacuum, 7 runs (41 atoms): 1,520 to 2,465 s each on 16 vCPUs (AMD EPYC, Intel Xeon).", "search by a learned potential (OrbMol-v2) plus a model of solvation, 3 runs (15 to 27 atoms): 43 to 351 s each on 16 vCPUs (AMD EPYC).", "relaxation of the lowest candidates by B3LYP-D4 in C-PCM water, in PySCF, 2 runs (26 to 27 atoms): 85 to 118 s each on 16 vCPUs (AMD EPYC).", "relaxation of the lowest candidates by B3LYP-D4 in C-PCM water, in PySCF, 3 runs (3 to 15 atoms): 17 to 183 s each on 4 vCPUs (AMD EPYC).", "vibrations by B3LYP-D4 in C-PCM water, in PySCF, 3 runs (3 to 15 atoms): 7 to 344 s each on 4 vCPUs (AMD EPYC).", "search by a learned potential (OrbMol-v2) plus a model of solvation, 2 runs (3 to 4 atoms): 10 to 60 s each on 4 vCPUs (AMD EPYC).", "def2-TZVPD single points in PySCF, in four functionals in SMD water, and in ωB97M-V also in C-PCM and a vacuum, 2 runs (26 to 27 atoms): 649 to 669 s each on 8 vCPUs (AMD EPYC, Intel Xeon).", "def2-TZVPD single points in PySCF, in four functionals in SMD water, and in ωB97M-V also in C-PCM and a vacuum, 3 runs (3 to 15 atoms): 18 to 175 s each on 4 vCPUs (AMD EPYC)."]}